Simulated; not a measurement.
{"formula": "YSF", "space_group": "P4/nmm", "property": "point defect", "of": {"defect": "interstitial F"}, "method": {"name": "r²SCAN supercell at one k-point, searched from several starting structures in PBEsol, relaxed in VASP, given its energies by single points in our DFT code, corrected for its size, and set against HSE06's band edges", "program": "VASP 6.6.1 for the supercells' structures, with our DFT code for their energies, our DFT code for the band edges and the permittivity, and pydefect 0.10.1 for the correction", "known_error": "This sort of defect wasn't checked systematically, but donors' levels deeper than 0.1 eV were 0.4 eV from measured ones on average, and anion vacancies' 0.6 eV; formation energies were 0.5 eV off for Schottky and Frenkel pairs, nearly all in halides, and a like calculation of neutral oxygen vacancies was 0.8 eV off. All those tests but the oxygen vacancies' had VASP's energies for the supercells, and not our DFT code's. The cells weren't relaxed again in our DFT code, which would usually change the energies only slightly. A capture's relaxation and emission peak are more sensitive to that."}, "notes": ["Charges from +1 to −1 were calculated, in a supercell of 48 atoms whose images lie 10.2 Å apart. There, at one mean-value k-point, away from Γ, VASP relaxed nine defect structures with PBEsol, and then, with r²SCAN, the best at each charge that the defect held. A relaxation stops, often at its first step in the second functional, once it is predicted to gain under 4 meV more in the first or 8 meV in the second, and that gain is counted. One that runs out of steps may have up to 50 meV left. The size correction (after Kumagai and Oba) uses a static permittivity of 14.4 to 16.1 by axis.", "F₂ is taken as no richer than at 1000 K and 1 bar, and all else is at 0 K.", "Each charge's spin was chosen at a k-point that splits degenerate levels, and in PBEsol unless another came close there, so a higher one may be the true one. Only its likeliest places were calculated, so a lower one may have been missed. Only the nearest neighbours are listed, so longer bonds may be left out.", "The remaining notes are on the crystal's structure and ground state.", "The gap in r²SCAN is typically 20 to 30% too narrow, by our tests."], "caution": "The crystal's structure or ground state is in some doubt; see the notes after the results.", "structure": {"origin_choice": 2, "cell": {"a": 3.777, "c": 6.822}, "sites": [["Y", "2c", 0.25, 0.25, 0.227], ["S", "2c", 0.25, 0.25, 0.6457], ["F", "2a", 0.75, 0.25, 0]], "relaxed_in": "r²SCAN", "starting_structure": "a calculated one from the Materials Project"}, "values": {"host_band_gap_eV": 2.28, "stable_charges": [1, -1], "transition_levels": [{"charges": "+1/-1", "above_valence_band_eV": 1.83, "below_conduction_band_eV": 0.45}], "formation_energy_with_fermi_level_at_valence_band_top_eV": {"+1": 1.48, "0": 3.57, "-1": 5.14}, "formation_energy_with_fermi_level_in_mid_gap_eV": 2.62, "growth_for_these_energies": {"favours_the_defect": "most", "chemical_potentials_from_elements_at_0_K_eV": {"F": -3.95}, "in_equilibrium_with": ["elemental S", "solid YF₃ from the Materials Project"]}, "opposite_growth": {"chemical_potentials_from_elements_at_0_K_eV": {"F": -5.43}, "in_equilibrium_with": ["solid YF₃ from the Materials Project", "solid Y₅S₆ from Alexandria"], "adds_to_formation_energy_eV": 1.48}, "capture_of_a_carrier": {"charge_before": -1, "captures": "hole", "zero_phonon_line_eV": 1.57, "relaxation_energy_eV": 0.81, "mean_phonon_energy_meV": 23, "huang_rhys_factor": 35.8, "classical_barrier_to_nonradiative_capture_eV": 0.18, "emission_peak_if_radiative_eV": 0.76, "emission_width_at_300_K_eV": 0.5}}, "ground_state": {"method": "r²SCAN", "program": "our DFT code", "energy_above_hull_meV_per_atom": 0, "magnetic_order": "none"}, "notes_on_the_results": {"notes": ["Aligned by the mean electrostatic potential, HSE06's valence-band top lies 0.38 eV below r²SCAN's, and its conduction-band bottom 0.12 eV above r²SCAN's, whose gap is 1.78 eV with the supercell's settings. Unless it is said below, a deep level stays put while those edges move, so its depth changes by that edge's shift.", "The formation energies and levels are from single points in our DFT code with r²SCAN, at the same k-point, on the structures that VASP relaxed: the perfect cell's and the defect's at charges of +1, 0 and −1. The elements' energies are our DFT code's too, as the chemical potentials are. The structures, the spins, the orbitals that decide which states count and the relaxation that follows a capture are VASP's. So are r²SCAN's own gap and band edges above.", "The level (+1/−1) takes more than one electron at once (negative U), and there the charge 0 lies 0.26 eV higher.", "At a charge of −1, it has 2 Y at 2.08 Å, 1 F at 2.39 Å and 2 S at 2.40 Å. At a charge of +1, it has 2 Y at 2.13 to 2.36 Å, 1 S at 2.14 Å and 2 F at 2.32 to 2.54 Å, and one S atom has moved 1.1 Å away from it.", "From its element at 0 K, whatever else that would form, it costs 3.95 eV less.", "At a charge of −1 the defect can capture a hole from the valence-band top, which frees 1.57 eV. The atoms then move, by 4.7 amu^½ Å in mass-weighted distance, and give 0.81 eV to phonons, so the emission peaks at 0.76 eV. Of that relaxation, 0.23 eV is the correction for the cell's size, mostly for the ions' polarisation beyond it. The motion and its forces are only those within the cell. By the forces that set off that motion, the phonons' mean energy is 23 meV, and so the Huang–Rhys factor is 36. That makes the band 0.32 eV wide at half its height in the cold, and 0.50 eV at 300 K. The two states' parabolas cross 0.18 eV up, which is the classical barrier to capture without light. Any error in HSE06's gap passes into these energies. This capture is at the level (0/−1), 1.57 eV above the valence-band top and 0.72 eV below the conduction-band bottom. That isn't among the levels above, since the state at a charge of 0 misses being stable by 0.26 eV where it comes nearest. In that state, with one unpaired electron and 60% of the atoms' spin on one S, it has 2 Y at 2.12 Å, 1 S at 2.18 Å and 1 F at 2.32 Å, and one S atom has moved 0.8 Å away from it. Stiff modes rule the phonons' mean energy, so the Huang–Rhys factor is a lower bound. In our tests in GaN, this method's emission peaks were 0.15 to 0.9 eV too low.", "The remaining notes are on the crystal's structure and ground state.", "Only estimates put some other structures of this formula higher, so one may still be lower. They rest partly on a stored DFT result in our DFT code's r²SCAN, and partly on a structure that a learned potential relaxed, and DFT didn't."]}, "run_times": {"this_property": ["Our DFT code, r²SCAN single point, 5 runs: from 4 s (6 atoms, 100 k-points) to 40 s (49 atoms, 1 k-point, spin-polarised) on 4 vCPUs, summing to 95 s.", "Our DFT code, HSE06 single point (6 atoms, 108 k-points): 10 s on 16 vCPUs (AMD EPYC).", "Our DFT code, r²SCAN single point with band energies (6 atoms, 216 k-points, bands at 4 k-points): 6 s on 4 vCPUs (AMD EPYC).", "Our DFT code, r²SCAN DFPT Γ-point phonons, permittivity and Born charges with their ground state (6 atoms, 150 k-points, further k-points of its own for the field's response): 30 s on 4 vCPUs (AMD EPYC).", "pydefect, finite-size charge corrections, 10 runs: 2 to 3 s each on 4 vCPUs, summing to 25 s.", "Its runs, timed or not, include those on the perfect crystal, and any on an element, but not those behind its hull of competing phases."]}}